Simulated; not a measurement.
{"formula": "Ag3PdF7", "space_group": "Cm", "property": "surface energy and band edges", "of": {"face": "(1 1 0)", "terminations": ["F, with Ag at 0.40 Å, F at 1.02 Å and F at 1.70 Å beneath it as cut", "F, with Ag at 0.10 Å beneath it as cut"]}, "method": {"name": "r²SCAN on a slab, with HSE06 for the band edges that are marked so", "program": "dft", "known_error": "In our tests on ten faces, ionisation energies were on average 0.4 eV off in HSE06 and 0.8 in r²SCAN, and up to 1.1 and 1.7 too low (MgO), and seven faces' affinities 0.3 and 0.4 eV off on average, and up to 0.9 and 1.2; the surface energy is untested."}, "notes": ["The slab's two sides differ, so its energy and stress are their means, and any pair of numbers is in the order of the terminations.", "The slab is bare and stoichiometric. A learned potential (PET-OMat) chose its cut and starting positions, from which r²SCAN relaxed it, with its middle held. A reconstruction may have been missed.", "The remaining notes are on the crystal's structure and ground state.", "r²SCAN puts Cu's and Ag's filled d levels too high, so such a compound's gap is typically 1 to 2 eV too narrow, and can close."], "caution": "Some of these results are doubtful; see the notes after them.", "structure": {"cell": {"a": 7.78, "b": 7.771, "c": 5.798, "beta": 118.3}, "sites": [["Ag", "2a", 0, 0, 0], ["Ag", "4b", 0.0012, 0.2366, 0.406], ["Pd", "2a", 0.4944, 0, -0.0852], ["F", "2a", 0.3564, 0, 0.1218], ["F", "2a", 0.6437, 0, 0.7268], ["F", "2a", 0.98, 0, 0.602], ["F", "4b", 0.1586, 0.3161, 0.1444], ["F", "4b", 0.3318, 0.1788, 0.6825]], "relaxed_in": "r²SCAN", "starting_structure": "a calculated one from the Alexandria database", "slab": {"atoms": 44, "thickness_A": 20.6, "surface_cell": {"a": 5.5, "b": 5.8, "gamma": 109.6}}}, "values": {"mean_surface_energy_J_per_m2": 0.41, "ionisation_energy_eV": [6.65, 7.56], "electron_affinity_eV": [5.81, 6.73], "ionisation_energy_hse06_eV": [7.27, 8.48], "electron_affinity_hse06_eV": [5.49, 6.7], "mean_tensile_surface_stress_averaged_over_directions_N_per_m": 0.1, "outer_atoms_move_out_from_slab_middle_A": [{"F": -0.07}, {"F": 0.71}]}, "ground_state": {"method": "r²SCAN", "program": "dft", "energy_above_hull_meV_per_atom": 29, "magnetic_order": "none"}, "notes_on_the_results": {"notes": ["Relaxing moves Ag atoms by up to 1.2 Å, so the values are of a face that has rearranged, and may no longer end as it was cut.", "The cut breaks 13.3 Ag–F (2.21 to 2.46 Å) bonds per nm², besides 3.3 Ag–F (2.70 Å) contacts, for the two new faces together.", "Another cut of this face gives 0.36 J/m², as the mean of its two sides.", "The remaining notes are on the crystal's structure and ground state.", "The crystal's relaxation moved far from the starting structure."]}, "run_times": {"this_property": ["The learned potential PET-OMat, first guess at the structure, which DFT may not use (11 atoms): 10 s on 4 vCPUs (AMD EPYC).", "The learned potential PET-OMat, screening and relaxations of candidate slabs, 4 runs (at most 128 atoms): from 2.9 min (1 face) to 13 min (13 faces) on 16 vCPUs (AMD EPYC), summing to 24 min.", "r²SCAN single point, 25 runs: from 18 s (22 atoms, 144 k-points) to 13 min (110 atoms, 50 k-points, cell with vacuum) on 16 vCPUs, summing to 56 min.", "r²SCAN single point, 5 runs: from 53 s (11 atoms, 200 k-points) to 69 s (11 atoms, 240 k-points) on 4 vCPUs (Intel Xeon), summing to 5.1 min.", "r²SCAN relaxation in a fixed cell, 6 runs (cell with vacuum): from 37 s (33 atoms, 20 k-points, 8 steps) to 2.2 min (66 atoms, 12 k-points, 4 steps) on 16 vCPUs, summing to 8.0 min.", "r²SCAN single point with band energies, 3 runs (cell with vacuum): from 57 s to 2.0 min (both of those: 44 atoms, 30 k-points, bands at 38 k-points) on 16 vCPUs, summing to 4.8 min.", "r²SCAN single point with band energies, 2 runs (11 atoms, bands at 1 k-point): 21 s (100 k-points) and 26 s (128 k-points) on 4 vCPUs (Intel Xeon).", "HSE06 single point with band energies (11 atoms, 100 k-points, bands at 6 k-points): 23 s on 16 vCPUs (AMD EPYC).", "HSE06 single point, 3 runs (9 k-points, cell with vacuum): from 44 s (33 atoms) to 2.9 min (44 atoms) on 16 vCPUs, summing to 5.4 min.", "Together these used 27 vCPU-hours.", "These runs were for 7 cuts of its faces together."]}}